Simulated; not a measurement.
{"formula": "Sc4Ni3", "space_group": "C2/m", "property": "Bader charges", "method": {"name": "r²SCAN, with Bader's analysis of the density", "program": "our DFT code", "known_error": "In our tests on over 100 crystals, our DFT code's and VASP's mean charges of an element differed by 0.01 e in the median, and by about 0.3 e at most, in perchlorates, where our DFT code's match a calculation with all the electrons."}, "notes": ["Sites are numbered by element in the order of the structure's list, and are given only where an element's atoms differ by 0.05 e or more.", "A Bader charge is not an oxidation state: in a salt it's usually smaller, and in an alloy it also counts how the atoms share the space.", "Our own script averages the atoms' charges, and gives any maximum of the density on a bond between two like atoms of a non-metal or metalloid to those atoms.", "Electrons between the atoms, as in an electride, count as an atom's unless the density has a maximum there."], "values": {"mean_charges_e": {"Sc": 1.38, "Ni": -1.84}, "charges_of_unlike_sites_e": {"Sc1": 1.41, "Sc2": 1.35, "Ni1": -2.09, "Ni2": -1.71}, "mean_basin_volumes_Å3": {"Sc": 13.3, "Ni": 25.0}}, "structure": {"cell": {"a": 12.579, "b": 4.223, "c": 5.025, "beta": 105.94}, "sites": [["Sc", "4i", 0.1577, 0, 0.7908], ["Sc", "4i", 0.4047, 0, 0.7269], ["Ni", "2a", 0, 0, 0], ["Ni", "4i", 0.2237, 0, 0.3302]], "relaxed_in": "r²SCAN", "starting_structure": "a calculated one from the Alexandria database"}, "ground_state": {"method": "r²SCAN", "program": "our DFT code", "energy_above_hull_meV_per_atom": 83, "magnetic_order": "none"}, "run_times": {"this_property": ["Our DFT code, r²SCAN single point with Bader charges (7 atoms, 720 k-points): 13 s on 16 vCPUs (AMD EPYC)."]}}